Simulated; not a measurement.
{"formula": "BiVO4", "space_group": "I4_1/a", "property": "a U for most anions' p and metals' d shells, and the gap", "method": {"name": "ACBN0, starting from the crystal as relaxed in r²SCAN", "program": "Octopus 16.4; Quantum ESPRESSO 7.5", "run_in": "PBEsol+U by ACBN0", "as_run": ["Octopus calculated a U, less its J, for each shell below, from its own orbitals and occupations by ACBN0, self-consistently in PBEsol, without spin or spin–orbit coupling and with no atom moved."], "by_quantity": ["band gap: PBEsol with ACBN0's U's"], "in_general": "ACBN0 gives most anions' p shells and most metals' filled or filling d shells a U, from their Hartree–Fock energy, self-consistently in PBEsol without spin–orbit coupling. Its orbitals aren't orthogonalised, which can change gaps by 1 eV. A magnet starts from its ground state's order, and its orbitals' states aren't searched. On 67 crystals, four magnetic, our tests missed measured gaps by 0.5 eV on average, and by up to 2.4. Octopus calculates the U's and the bands, and Quantum ESPRESSO checks the gap with the same U's. Our own scripts read the gaps from them."}, "notes": ["Octopus calculated a U, less its J, for each shell below, from its own orbitals and occupations by ACBN0, self-consistently in PBEsol, without spin or spin–orbit coupling and with no atom moved.", "Hubbard U: Bi 5d 15.55, V 3d 0.43 and O 2p 7.71 eV. No other shell gets one. A state counts towards a U by its share on that shell, so the U is smaller, often by half, where the shell's band mixes with another.", "The band edges were sought on the k-mesh, and at the ground state's own edges and nearest valleys."], "structure": {"origin_choice": 2, "cell": {"a": 5.121, "c": 11.624}, "sites": [["Bi", "4a", 0, 0.25, 0.125], ["V", "4b", 0, 0.25, 0.625], ["O", "16f", 0.1391, -0.001, 0.2963]], "relaxed_in": "r²SCAN", "starting_structure": "a calculated one from the Materials Project"}, "values": {"band_gap_by_ACBN0_in_eV": 2.4, "mean_U_of_the_most_electronegative_anion's_p_shell_by_ACBN0_in_eV": 7.7}, "notes_on_the_results": {"notes": ["Band gap: those U's give 2.40 eV (Quantum ESPRESSO, which checks it, gives 2.40 eV). It is indirect, and the least direct one is 2.48 eV. In plain PBEsol, on the same structure, the gap is 2.17 eV."]}, "run_times": {"this_calculation": ["Octopus, PBEsol ACBN0 self-consistent DFT+U ground state with a second run without U (12 atoms, 32 k-points, 40×30×40 real-space grid): 20 min on 16 vCPUs (Intel Xeon)."]}}